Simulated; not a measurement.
{"material": "amorphous Si₅₀Al₃₅Sr₁₅ oxynitride with 11% N", "nominal_atomic_percent": {"Al": 13.53, "N": 6.75, "O": 54.61, "Si": 19.32, "Sr": 5.8}, "how_its_cells_were_made": "The learned potential PET-MAD-S 1.6 cooled 6 melts of about 99 atoms (starting temperature 3800 to 4500 K) at 84 to 98 K/ps, with its pressure corrected to DFT's, to 45% of their starting temperature, and then to 300 K in a few ps. VASP, in r²SCAN+rVV10 without spin, then relaxed each glass's atoms and volume at 0 K. Springs kept the hot anions from pairing. So fast a quench leaves more disorder than a real glass has, and the composition may really crystallise or unmix.", "cell": "Number 3 of 6. One cell's values scatter about the glass's.", "atoms_in_the_cell": {"Al": 13, "N": 7, "O": 52, "Si": 19, "Sr": 5}, "structure": {"method": "A learned potential's quench, last relaxed in r²SCAN+rVV10 by our DFT code.", "cubic_cell_side_angstrom": 11.058, "positions_angstrom": {"Al": [[8.59, 4.66, 4.56], [9.04, 10.79, 9.76], [3.45, 6.91, 1.08], [0.46, 9.81, 8.11], [8.24, 2.5, 8.73], [2.14, 1.06, 3.07], [0.95, 5.51, 2.4], [8.75, 5.93, 1.96], [9.57, 9.55, 3.75], [11.03, 3.08, 2.8], [1.88, 5.34, 5.57], [10.02, 4.5, 9.52], [0.38, 6.31, 11.05]], "N": [[10.11, 10.89, 0.18], [1.38, 3.76, 1.77], [9.9, 2.28, 1.58], [9.73, 3.34, 8.11], [0.64, 4.0, 6.08], [7.61, 0.91, 9.66], [1.44, 6.93, 9.59]], "O": [[9.7, 8.9, 2.14], [8.62, 3.53, 10.38], [1.79, 6.38, 1.14], [3.84, 1.0, 8.88], [1.74, 9.7, 9.38], [4.49, 5.55, 0.89], [0.18, 1.16, 5.77], [6.5, 10.12, 5.43], [8.98, 8.82, 10.55], [7.8, 6.87, 0.81], [3.75, 1.42, 2.42], [6.35, 8.21, 3.22], [9.95, 10.5, 8.35], [9.22, 5.27, 6.08], [9.98, 4.15, 3.67], [9.72, 6.24, 10.23], [1.34, 2.47, 3.96], [0.89, 0.6, 2.0], [3.85, 7.4, 2.71], [11.0, 9.78, 4.65], [6.07, 0.72, 3.37], [1.75, 5.65, 3.89], [7.19, 2.15, 1.02], [5.13, 9.16, 7.44], [5.45, 2.6, 10.21], [1.5, 10.29, 6.79], [3.49, 4.55, 5.62], [0.73, 1.92, 10.78], [10.47, 6.05, 1.66], [3.99, 3.57, 8.15], [2.58, 2.2, 6.32], [7.09, 3.9, 5.01], [0.42, 8.44, 0.3], [8.03, 4.39, 1.66], [4.48, 9.92, 2.45], [2.25, 0.03, 4.48], [2.91, 3.17, 10.48], [8.72, 8.32, 4.69], [7.43, 7.03, 9.23], [8.5, 10.9, 3.76], [7.42, 1.41, 5.59], [7.99, 6.14, 3.63], [5.07, 2.46, 5.98], [6.99, 3.04, 7.64], [3.22, 8.35, 0.02], [0.46, 4.5, 10.46], [11.04, 8.16, 7.7], [5.51, 0.35, 0.61], [4.41, 8.79, 4.91], [1.86, 6.53, 6.8], [6.58, 7.47, 5.71], [10.77, 5.62, 8.03]], "Si": [[1.1, 2.48, 5.61], [0.88, 6.83, 8.02], [7.17, 0.24, 4.5], [6.48, 1.43, 10.82], [6.7, 2.77, 6.08], [1.43, 3.35, 0.12], [4.99, 0.38, 2.22], [7.4, 7.55, 4.25], [10.92, 1.12, 0.85], [3.79, 3.3, 6.57], [8.43, 7.25, 10.44], [10.14, 9.31, 0.68], [1.76, 8.4, 10.32], [10.32, 4.39, 6.95], [4.73, 8.56, 3.31], [3.96, 2.5, 9.42], [5.65, 8.83, 5.99], [8.55, 3.04, 0.97], [0.9, 10.78, 5.37]], "Sr": [[3.81, 0.07, 6.47], [6.24, 5.07, 10.61], [8.8, 7.52, 7.16], [4.48, 9.91, 9.69], [3.76, 4.28, 2.88]]}}, "density": {"method": "The volume that VASP's r²SCAN+rVV10 gave after the learned potential's quench.", "known_error": "It was 4% from the measured density (root mean square) in 45 oxide glasses and dense films.", "g_per_cm3": 2.77}, "thermal_conductivity": {"method": "Calculated by the harmonic theory of Allen and Feldman, in r²SCAN+rVV10 without spin, by our plane-wave PAW DFT code. That relaxed the cell's atoms again at its volume, to 0.003 eV/Å, and found its force constants by perturbation theory, at 500 eV and Γ. They were interpolated to 4×4×4 wavevectors, with the long-ranged forces of the Born charges. A mode's diffusivity sums its couplings to the others by the heat flux, and we gave that sum's delta function a Gaussian's standard deviation of 1.5 meV, which is four spacings of the lower half of the modes. The modes have Bose–Einstein statistics, and the structure is frozen at every temperature. Anharmonicity, the long free paths of sound waves, any electrons' heat and a film's interfaces are left out.", "known_error": "It usually reads low, and it failed its check on films. For about 55 bulk oxide glasses at room temperature, it gave a median 0.8 of the measured value, and 0.65 to 1.1 for eight in ten. About a quarter of those were measured as diffusivities, which we multiplied by our own heat capacities. For 19 oxide and nitride films the median was 0.8 too, but that range was 0.5 to 1.6, and it predicted the changes between one laboratory's films no better than assuming none. In–Zn and In–Ga–Zn oxides read 0.45 to 0.75, and no oxide of Hf or Zr could be checked. Other temperatures are nearly unchecked, and the cold values can be much lower still, as Si₃N₄'s was at 100 K.", "at_300_k_w_per_m_k": 0.835, "along_x_y_and_z_at_300_k_w_per_m_k": [0.826, 0.793, 0.887], "by_temperature_w_per_m_k": {"100 K": 0.387, "150 K": 0.557, "200 K": 0.679, "250 K": 0.769, "300 K": 0.835, "400 K": 0.924, "500 K": 0.979, "600 K": 1.01}}, "dielectric_response": {"method": "Perturbation theory in r²SCAN+rVV10 by our DFT code, on a shifted 2×2×2 mesh, with the ions' part from the harmonic modes at Γ. One soft mode can dominate that part in a cell.", "known_error": "These weren't themselves checked against measurements. In 356 oxide cells both constants were a median 2% above those of a method in VASP, whose static constant erred by about 25% against measured oxides. That one was 1.6 to 1.8 times too high for five of nine films with much La or Zr, and only 0.4 to 0.6 of the four highest measured constants, those of Nb₂O₅, SrTa₂O₆, LaLuO₃ and a bismuth borate.", "electronic_dielectric_constant": 2.53, "static_dielectric_constant": 6.44, "mean_born_charges_e": {"Al": 2.62, "N": -2.01, "O": -1.74, "Si": 3.07, "Sr": 2.42}}, "run_times": ["r²SCAN+rVV10 relaxation, perturbation theory with a field and Allen–Feldman sums in our DFT code (96 atoms): 338 s on 16 vCPUs (AMD EPYC)."]}